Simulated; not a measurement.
{"material": "amorphous SiO₂/largely crystalline HfO₂ with an oxide layer of 50% Dy and 50% Po", "family": "dipole layers between amorphous silica and largely crystalline hafnia", "design": {"dopant": "Dy", "codopant": "Po", "share": 50}, "added_cations_1e14_per_cm2": {"Dy": 3.63, "Po": 3.63}, "method": "Learned potentials made this structure. NEP89 quenched the two films, and PET-MAD relaxed them, and then, with every mass set to 25 u, melted the middle of the stack at 5000 K, held it at 3200 K for 4.5 ps, cooled it to 1400 K in 9 ps and then to 100 K, and relaxed it. r²SCAN in our DFT code at 500 eV (PAW, Γ point, dipole correction) then relaxed it for up to 12 steps, towards 0.12 eV/Å. Atoms tagged 0 stayed where the potentials put them, and those tagged 2 moved as one body. The undoped stacks' and crystalline oxides' values were calculated beforehand in our DFT code, with the same PAW files. A threshold shift is the vacuum step of a blank, which is the same stack with a layer of HfO₂, less this stack's. The learned potential is poor for open 4f shells, so it melted Y in place of Dy, and only the DFT relaxation tells the two apart. There Dy is trivalent, with its 4f electrons held in the core, so their levels are left out of the gap.", "check_against_measurements": "This method missed its check: for six elements, differences between mean shifts were 0.32 V off, where 0.25 was allowed and predicting no change gives 0.44. That supports a large change's direction, and not its size. The other quantities are unchecked. Measured with Dy alone, in other stacks: about −0.25 V from a 1 nm cap, of which an unknown share reached the interface (Van Elshocht et al., Journal of Vacuum Science and Technology B 27, 209, 2009). No measured shift was compared for Po.", "limits": "There is no silicon channel, gate metal or fixed charge, and the layer was put at the interface by hand. The potentials have no explicit long-range electrostatics. PET-MAD's energies favour large dipoles more than r²SCAN's do, so it probably exaggerates differences between layers. The slab's free faces can set its gap. The melt's height is fixed by an assumed volume for each oxide, which the added thickness mostly repeats.", "note": "This is one small glass. Its step scatters from glass to glass by 0.6 to 1.2 V, depending on the layer, so only the mean of many is a prediction. A state's shares are as our DFT code divides it among the atoms, and another division would give other shares.", "caution": "Some of these results are doubtful; see the notes after them.", "zero_of_the_shifts": "The blank only adds HfO₂ to HfO₂, which should shift nothing, yet its vacuum step lies 0.26 ± 0.05 V from that of the stack with no layer, for an unknown cause. So the zero of these shifts is unsure by about that much, and those from the blank were mostly more negative than the measured ones.", "threshold_shift_of_all_cells_V": {"mean": -0.681, "standard_error": 0.073, "cells": 126, "mean_from_the_stack_with_no_layer": -0.402}, "r2SCAN": {"vacuum_step_hafnia_less_silica_eV": -2.341, "slab_gap_eV": 3.148, "highest_filled_state_shares": {"O": 0.95, "Si": 0.04, "Hf": 0.0, "Dy": 0.01, "Po": 0.0}, "lowest_empty_state_shares": {"O": 0.48, "Si": 0.03, "Hf": 0.02, "Dy": 0.0, "Po": 0.46}, "threshold_shift_V": 1.287, "largest_force_left_eV_per_angstrom": 0.12, "dopants": {"Dy": {"effective_coordination_number": 4.98, "oxygen_bond_angstrom": 2.216, "share_of_its_oxygens_on_Si": 0.5, "share_of_its_oxygens_on_Hf": 0.55}, "Po": {"effective_coordination_number": 3.65, "oxygen_bond_angstrom": 2.077, "share_of_its_oxygens_on_Si": 0.33, "share_of_its_oxygens_on_Hf": 0.53}}, "Si_O_Si_bridges": 39, "oxygens_on_one_Si": 18, "O_O_bonds": 0}, "structure_from_the_learned_potentials": {"cell_angstrom": [10.5, 10.5, 30.0], "elements": "O Si O O O Si Si Si Si O O Si O O Si O O Si O O O Si O O O O O Si Si Si O O O O O Si O Si O Si O O O Si Si O O O Si Si O O Si O Si O O O O O O Si O O Si O O O O O O Si Hf O O Hf O Hf O Hf O O Hf O Hf O O O O O Hf Hf Hf O O Hf O O O Hf O Hf O Hf O O O O Hf Hf Hf Hf O Hf O O O Hf O O O O O Hf O Hf O O O O Hf O O O O Hf O O O O O Hf O O Dy O Dy O O O Dy Po O O O Dy O O O O Po Po O O Po O", "tags": "0001011010000111101011011110001101000101110000011001111010000110010101112222112111222211111122212211222211112211122221122121221111122111212222111111111111111111111111", "positions_angstrom": [[9.705, 2.914, 5.528], [5.353, 4.503, 6.939], [2.316, 9.972, 6.052], [6.46, 3.423, 10.681], [0.91, 6.389, 7.868], [2.517, 1.613, 16.361], [6.189, 8.527, 13.771], [0.956, 6.766, 6.269], [0.119, 7.046, 11.279], [6.154, 0.969, 8.134], [7.594, 1.298, 5.966], [10.492, 2.656, 8.678], [0.578, 3.699, 7.583], [7.513, 8.684, 10.454], [5.053, 2.704, 11.108], [1.354, 7.18, 10.234], [1.904, 10.035, 10.572], [9.18, 1.547, 6.304], [5.404, 10.043, 10.252], [6.654, 5.392, 6.559], [0.946, 6.09, 17.516], [1.687, 9.408, 12.058], [1.204, 1.643, 9.056], [0.952, 6.3, 14.854], [4.923, 9.1, 14.678], [5.162, 1.858, 12.433], [1.822, 3.268, 12.025], [7.882, 5.614, 7.565], [3.874, 9.891, 6.589], [2.011, 6.292, 9.054], [0.096, 5.759, 12.281], [6.567, 6.186, 10.309], [5.508, 2.968, 6.422], [2.692, 2.856, 17.319], [10.183, 0.298, 5.955], [0.75, 9.684, 6.518], [4.953, 0.424, 5.886], [7.781, 7.222, 9.864], [9.308, 1.839, 7.903], [2.637, 4.403, 11.313], [9.921, 0.128, 10.195], [4.202, 4.07, 11.227], [0.666, 5.363, 5.446], [6.073, 1.426, 6.568], [3.725, 6.947, 6.751], [9.153, 5.271, 6.72], [5.13, 4.514, 8.56], [2.168, 4.851, 9.802], [0.873, 7.11, 16.274], [10.303, 4.247, 6.261], [4.221, 5.457, 6.294], [9.668, 2.783, 10.114], [0.864, 0.11, 9.479], [7.632, 0.856, 10.922], [6.354, 4.673, 9.678], [3.804, 10.355, 8.153], [7.946, 8.655, 18.906], [2.442, 7.147, 5.815], [4.506, 8.368, 6.514], [0.769, 9.697, 8.151], [0.193, 8.203, 6.052], [6.795, 9.987, 11.062], [6.427, 9.706, 12.66], [7.91, 7.113, 8.215], [4.909, 0.551, 9.103], [6.926, 1.492, 15.407], [7.689, 4.542, 8.786], [4.396, 1.873, 9.865], [3.37, 6.848, 8.348], [3.109, 8.526, 12.222], [9.236, 6.879, 10.471], [9.203, 1.398, 10.952], [0.91, 6.638, 24.116], [0.902, 2.636, 22.547], [0.91, 5.162, 22.732], [4.408, 1.384, 24.128], [9.673, 1.416, 20.749], [6.081, 10.091, 19.128], [2.66, 5.488, 24.548], [9.475, 10.409, 19.427], [6.583, 7.13, 16.931], [9.226, 5.013, 16.409], [6.157, 4.048, 23.022], [6.16, 0.236, 24.554], [0.906, 1.381, 24.127], [7.906, 10.415, 22.733], [7.77, 5.445, 18.878], [6.237, 9.734, 17.158], [5.97, 9.027, 20.86], [2.042, 8.262, 16.223], [5.893, 5.366, 17.811], [4.337, 2.781, 20.384], [7.908, 6.637, 24.118], [4.404, 7.885, 22.54], [0.908, 10.416, 22.726], [0.876, 2.54, 20.395], [2.657, 2.678, 24.502], [7.903, 2.638, 22.542], [9.606, 3.931, 20.895], [4.245, 7.681, 20.469], [6.16, 7.927, 24.495], [7.907, 1.386, 24.126], [4.409, 10.412, 22.739], [2.658, 4.046, 23.026], [1.051, 8.978, 18.735], [2.6, 6.616, 20.006], [6.23, 3.45, 20.905], [9.264, 10.255, 17.344], [6.158, 9.299, 23.023], [9.657, 9.302, 23.012], [7.871, 8.619, 16.649], [2.701, 10.492, 19.303], [9.933, 6.566, 19.717], [4.408, 6.632, 24.123], [2.652, 7.93, 24.493], [9.65, 2.682, 24.504], [7.904, 7.887, 22.533], [0.934, 7.749, 20.348], [7.58, 0.821, 19.572], [9.659, 5.493, 24.546], [4.407, 5.161, 22.732], [10.038, 8.089, 16.331], [9.658, 7.933, 24.483], [9.75, 4.964, 18.328], [4.404, 2.634, 22.543], [2.656, 9.298, 23.018], [2.806, 0.148, 17.2], [9.832, 9.073, 20.876], [2.604, 1.444, 20.623], [4.206, 8.933, 18.848], [0.722, 9.903, 16.873], [9.659, 0.238, 24.544], [6.158, 5.486, 24.546], [8.63, 3.078, 18.398], [0.758, 3.816, 18.876], [8.078, 2.715, 20.378], [2.653, 0.236, 24.547], [2.66, 3.887, 20.831], [7.907, 5.165, 22.73], [0.91, 7.887, 22.529], [6.155, 2.679, 24.497], [9.656, 4.05, 23.027], [4.117, 6.147, 17.161], [2.626, 9.116, 20.891], [4.412, 8.278, 16.75], [10.073, 3.592, 14.302], [0.97, 1.971, 13.476], [4.682, 1.0, 19.362], [0.378, 8.399, 12.157], [0.788, 0.873, 18.895], [5.204, 0.925, 14.258], [7.784, 7.036, 20.212], [4.682, 4.064, 18.879], [0.957, 1.174, 15.882], [5.688, 6.567, 19.681], [2.668, 4.807, 18.337], [9.683, 1.53, 12.452], [5.555, 7.14, 13.143], [6.586, 4.0, 16.554], [1.651, 10.442, 13.242], [9.677, 5.489, 14.143], [8.191, 2.836, 16.232], [3.353, 1.693, 14.999], [7.517, 8.434, 14.678], [3.482, 7.081, 13.521], [2.763, 5.779, 12.245]]}, "structure_after_r2SCAN": {"cell_angstrom": [10.5, 10.5, 30.0], "elements": "O Si O O O Si Si Si Si O O Si O O Si O O Si O O O Si O O O O O Si Si Si O O O O O Si O Si O Si O O O Si Si O O O Si Si O O Si O Si O O O O O O Si O O Si O O O O O O Si Hf O O Hf O Hf O Hf O O Hf O Hf O O O O O Hf Hf Hf O O Hf O O O Hf O Hf O Hf O O O O Hf Hf Hf Hf O Hf O O O Hf O O O O O Hf O Hf O O O O Hf O O O O Hf O O O O O Hf O O Dy O Dy O O O Dy Po O O O Dy O O O O Po Po O O Po O", "tags": "0001011010000111101011011110001101000101110000011001111010000110010101112222112111222211111122212211222211112211122221122121221111122111212222111111111111111111111111", "positions_angstrom": [[9.705, 2.914, 5.528], [5.353, 4.503, 6.939], [2.316, 9.972, 6.052], [6.399, 3.493, 10.709], [0.91, 6.389, 7.868], [2.628, 2.11, 16.317], [6.23, 8.751, 13.788], [0.956, 6.766, 6.269], [0.121, 7.16, 11.272], [6.154, 0.969, 8.134], [7.594, 1.298, 5.966], [10.492, 2.656, 8.678], [0.578, 3.699, 7.583], [7.536, 8.733, 10.37], [5.026, 2.696, 11.098], [1.341, 7.218, 10.216], [1.929, 10.06, 10.588], [9.18, 1.547, 6.304], [5.385, 10.038, 10.251], [6.654, 5.392, 6.559], [1.032, 6.656, 17.564], [1.609, 9.586, 12.116], [1.204, 1.643, 9.056], [0.982, 6.664, 14.882], [5.036, 9.451, 14.682], [5.227, 1.787, 12.37], [1.66, 3.591, 12.212], [7.882, 5.614, 7.565], [3.874, 9.891, 6.589], [2.011, 6.292, 9.054], [0.143, 5.954, 12.384], [6.574, 6.212, 10.306], [5.508, 2.968, 6.422], [2.739, 3.364, 17.276], [10.183, 0.298, 5.955], [0.75, 9.684, 6.518], [4.953, 0.424, 5.886], [7.785, 7.247, 9.85], [9.308, 1.839, 7.903], [2.613, 4.533, 11.387], [9.965, 0.194, 10.273], [4.101, 3.974, 11.377], [0.666, 5.363, 5.446], [6.073, 1.426, 6.568], [3.725, 6.947, 6.751], [9.153, 5.271, 6.72], [5.13, 4.514, 8.56], [2.173, 4.877, 9.842], [0.917, 7.571, 16.25], [10.303, 4.247, 6.261], [4.221, 5.457, 6.294], [9.677, 2.835, 10.099], [0.877, 0.113, 9.484], [7.607, 0.906, 10.753], [6.352, 4.703, 9.665], [3.804, 10.355, 8.153], [8.031, 9.226, 18.843], [2.442, 7.147, 5.815], [4.506, 8.368, 6.514], [0.769, 9.697, 8.151], [0.193, 8.203, 6.052], [6.814, 10.026, 10.988], [6.562, 9.781, 12.592], [7.91, 7.113, 8.215], [4.909, 0.551, 9.103], [7.098, 2.104, 15.241], [7.689, 4.542, 8.786], [4.387, 1.885, 9.842], [3.37, 6.848, 8.348], [3.014, 8.757, 12.519], [9.216, 6.897, 10.523], [9.148, 1.47, 10.916], [0.994, 7.201, 24.078], [0.986, 3.198, 22.51], [0.994, 5.724, 22.694], [4.492, 1.947, 24.09], [9.75, 1.948, 20.725], [6.169, 10.654, 19.055], [2.743, 6.05, 24.51], [9.584, 10.966, 19.367], [6.555, 7.748, 17.0], [9.362, 5.564, 16.413], [6.241, 4.61, 22.984], [6.244, 0.798, 24.516], [0.99, 1.943, 24.089], [7.99, 10.977, 22.695], [7.847, 6.114, 18.806], [6.334, 10.35, 17.064], [6.083, 9.577, 20.802], [2.098, 8.711, 16.154], [5.969, 5.914, 17.785], [4.431, 3.331, 20.348], [7.992, 7.199, 24.08], [4.488, 8.447, 22.502], [0.992, 10.979, 22.688], [0.952, 3.083, 20.37], [2.74, 3.24, 24.464], [7.987, 3.2, 22.504], [9.684, 4.48, 20.871], [4.322, 8.246, 20.43], [6.244, 8.49, 24.458], [7.991, 1.948, 24.088], [4.493, 10.975, 22.701], [2.742, 4.608, 22.988], [1.094, 9.55, 18.688], [2.676, 7.184, 19.973], [6.31, 4.009, 20.875], [9.381, 10.787, 17.264], [6.242, 9.862, 22.986], [9.741, 9.864, 22.974], [7.918, 9.15, 16.625], [2.782, 11.064, 19.271], [9.992, 7.13, 19.768], [4.492, 7.194, 24.085], [2.736, 8.492, 24.455], [9.734, 3.244, 24.466], [7.988, 8.45, 22.495], [1.013, 8.314, 20.308], [7.669, 1.375, 19.499], [9.743, 6.055, 24.508], [4.491, 5.723, 22.695], [10.096, 8.566, 16.286], [9.742, 8.495, 24.445], [9.81, 5.522, 18.365], [4.488, 3.196, 22.505], [2.74, 9.861, 22.98], [2.856, 0.638, 17.172], [9.902, 9.633, 20.829], [2.704, 2.007, 20.6], [4.304, 9.496, 18.814], [0.812, 10.368, 16.776], [9.743, 0.8, 24.506], [6.242, 6.048, 24.508], [8.686, 3.708, 18.455], [0.836, 4.369, 18.868], [8.154, 3.24, 20.355], [2.737, 0.798, 24.509], [2.761, 4.451, 20.771], [7.991, 5.727, 22.692], [0.994, 8.449, 22.491], [6.239, 3.241, 24.459], [9.74, 4.612, 22.989], [4.168, 6.658, 17.128], [2.695, 9.689, 20.848], [4.443, 8.79, 16.726], [9.715, 3.979, 14.312], [0.68, 2.234, 13.471], [4.769, 1.554, 19.317], [0.337, 8.531, 12.136], [0.883, 1.458, 18.903], [5.372, 1.234, 14.325], [7.843, 7.648, 20.189], [4.782, 4.58, 18.818], [1.073, 1.671, 15.802], [5.746, 7.091, 19.712], [2.748, 5.333, 18.345], [9.439, 1.7, 12.458], [5.549, 7.34, 13.28], [6.713, 4.635, 16.439], [1.416, 10.726, 13.193], [9.653, 5.951, 14.18], [8.273, 3.388, 16.194], [3.58, 2.101, 15.044], [7.578, 8.69, 14.692], [3.486, 7.172, 13.554], [2.927, 6.024, 12.093]]}, "notes_on_the_results": {"known_limit": "Where our DFT code holds a lanthanide's 4f shell in the core, it uses pslibrary's PAW files with an added f projector. That projector was set by agreement with VASP, so a repeat in VASP isn't wholly independent. "}, "run_times": ["melt and quench of 2 cells with the learned potential PET-MAD, 64 runs (166 atoms): 2,064 to 7,037 s each on 4 vCPUs (AMD EPYC, Intel Xeon).", "r²SCAN relaxation in our DFT code, 128 runs (166 atoms): 518 to 2,985 s each on 16 vCPUs (AMD EPYC, Intel Xeon).", "HSE06 single point in our DFT code, 4 runs (166 atoms): 875 to 1,582 s each on 16 vCPUs (AMD EPYC, Intel Xeon)."]}